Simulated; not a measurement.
{"formula": "Ba12RhPd5", "space_group": "C2/m", "property": "barrier to an atom's migration", "of": {"atom": "Ba", "mechanism": "interstitial", "path": "the easiest that leads in all three directions"}, "method": {"name": "r²SCAN+rVV10 in a supercell, on paths from nudged elastic bands in the learned potential PET-MAD", "program": "The DFT code, with UPET 0.3.1 and ASE 3.30 for the paths", "known_error": ""}, "notes": ["The barrier is the least energy, above the lowest form of one isolated interstitial, at which the hops that were found join into one network in three directions. The energy to make the interstitial, its binding to other defects, and zero-point motion are left out.", "The supercell has 54 atoms and repeats every 13.6 Å, with the crystal's lattice held. The interstitial is neutral, since the crystal is a metal.", "The potential's own figures and the hops' lengths come from structures that the learned potential PET-MAD relaxed and DFT didn't. The potential was trained on r²SCAN.", "The search follows a limited number of forms and hops, and can miss a lower path.", "Fixed settings of the search for hops, unless a run says otherwise: BFGS relaxes the defect's forms to 0.015 eV/Å or for 150 steps, whichever comes first. Each hop is first relaxed halfway along, in up to 5 of the roomiest ways past the atoms in between. Only hops that may bear on a barrier, and a few more, get a band, by one of those ways. Another way gets one only if its middle lies below that band's top, so a lower way can be missed. A band starts with 5 to 9 images between its ends, and has springs of 1 eV/Å² and the improved tangent. FIRE moves it to 0.3 eV/Å or for 25 steps, and then, with its top image climbing and looser limits for the others, to 0.04 eV/Å or for 80 steps. A band that passes a resting place is split there. A top image that hasn't settled is then moved on its own, by BFGS. A hop is given up if its ends relax to other places, if over 0.12 eV/Å is left on its top image, or if an atom jumps over 2.2 Å between images. In a larger cell BFGS relaxes each form and saddle to 0.01 eV/Å or for 110 steps, with a saddle kept from moving along its unstable mode, or along its band if none is found. It counts as lost there if its fastest atom's distance to one of its 4 nearest neighbours changes by over 0.3 Å. Any band still running 120 minutes into the search is stopped, and so is any relaxation at 180 minutes.", "Fixed settings of the denser bands in PET-MAD: up to 12 hops that still have no saddle, and may decide the easiest path or the barrier that was asked for, get such bands from two starts, and keep the lower. Those have 7 to 35 images between their ends, whatever number the run has set, and springs of 5 eV/Å². FIRE moves them whole for up to 250 steps, and only then do their top images climb, by BFGS. They are given up 220 minutes into the search, and in this potential the search's other two limits on time are 180 minutes longer than usual.", "Fixed settings of DFT's correction of a hop: it takes up to 10 quasi-Newton steps, which start from the potential's force constants and move no atom over 0.2 Å. They end once the next is predicted to change the energy by under 0.02 eV, or 0.06 after the last that is allowed, and that change is added. A saddle whose first forces reach 0.15 eV/Å (rms) is also tested by a step off it, if any step is left."], "caution": "Some of these results are doubtful; see the notes after them.", "values": {"barrier_in_all_three_directions_eV": 0.84, "hops_calculated_in_DFT": [{"between": "form B and form A", "length_Å": 4.53, "direction": "along b", "saddle_above_the_lowest_form_eV": 0.49}, {"between": "form A and form D", "length_Å": 2.46, "saddle_above_the_lowest_form_eV": 0.52}, {"between": "form A and form C", "length_Å": 3.38, "saddle_above_the_lowest_form_eV": 0.63}, {"between": "form C and form D", "length_Å": 3.63, "saddle_above_the_lowest_form_eV": 0.64}, {"between": "form C and form D", "length_Å": 3.62, "saddle_above_the_lowest_form_eV": 0.64}, {"between": "form B and form D", "atoms_move_by_Å": [4.46, 2.5], "saddle_above_the_lowest_form_eV": 0.83}, {"between": "form C and form D", "atoms_move_in_step": false, "atoms_move_by_Å": [4.19, 2.31], "saddle_above_the_lowest_form_eV": 0.84}], "energy_above_the_lowest_form_eV": {"form B": 0.0, "form A": 0.01}, "neighbours_of_the_atom_that_moves_farthest": {"at_the_limiting_saddle": "2 Pd at 2.97 to 3.23 Å and 3 Ba at 3.28 to 3.73 Å", "nearest_other_atom_there": "Pd at 3.94 Å", "nearest_Pd_there_had_they_not_moved": "2.76 to 3.44 Å"}, "by_the_learned_potential_alone": {"barrier_in_all_three_directions_without_size_correction_eV": null, "energies_along_the_limiting_hop_without_size_correction_eV": [0.45, 0.56, 0.78, 0.7, 0.47, 0.53, 0.5, 0.52, 0.68, 0.7, 0.69, 0.63, 0.46, 0.31, 0.3, 0.39, 0.41, 0.36, 0.42, 0.48, 0.46, 0.42, 0.43, 0.33, 0.39, 0.4, 0.44, 0.47, 0.46, 0.38, 0.33, 0.11, 0.01, 0.1, 0.27, 0.45, 0.45], "limiting_hop_bows_by_Å": 2.3}}, "structure": {"cell": {"a": 7.875, "b": 13.652, "c": 15.061, "beta": 99.91}, "sites": [["Ba", "4i", 0.1288, 0, 0.3853], ["Ba", "4i", 0.2854, 0, 0.8872], ["Ba", "8j", 0.1281, 0.3333, 0.3831], ["Ba", "8j", 0.1982, 0.1612, 0.1128], ["Rh", "2a", 0, 0, 0], ["Pd", "2d", 0, 0.5, 0.5], ["Pd", "4g", 0, 0.3333, 0], ["Pd", "4h", 0, 0.1675, 0.5]], "relaxed_in": "r²SCAN+rVV10", "starting_structure": "a calculated one from the Alexandria database"}, "ground_state": {"method": "r²SCAN+rVV10", "program": "dft", "energy_above_hull_meV_per_atom": 6, "magnetic_order": "none"}, "notes_on_the_results": {"notes": ["As the potential relaxes it in this supercell, without DFT, the interstitial can rest in several forms. Form A is at (0.11, 0.17, 0.81), with 3 Ba at 3.38 to 3.42 Å, 2 Pd at 3.42 Å and 1 Rh at 3.47 Å. Form B, which is 0.01 eV higher, is at (0.40, 0.00, 0.19), with 3 Ba at 3.40 Å, 2 Pd at 3.43 Å and 1 Rh at 3.45 Å. Form C, which is 0.45 eV higher, is at (0.28, 0.17, 0.33), with 3 Pd at 3.31 Å and 4 Ba at 3.35 to 3.63 Å. Form D, which is 0.45 eV higher, is at (0.66, 0.09, 0.25), with 2 Ba at 3.27 to 3.36 Å and 1 Pd at 3.38 Å.", "As the potential relaxes it, the path of the 0.84 eV hop bows 2.3 Å, so there may be other ways between its ends, which weren't followed.", "The barrier isn't corrected for the strain between the defect and its periodic copies, which is often worth 0.1 eV. The potential's correction, from a cell of 324 atoms (23.6 Å), wasn't applied, since not every form and saddle could be followed into that cell. With the larger cell's energies, the potential's own barrier would go from 0.78 to 0.95 eV. No elastic band was run there, and its forms and saddles were only relaxed again, so one of them may have turned into another.", "In the potential, and before any correction for the cell's size, the limiting hop has a resting place on the way, 0.77 eV below the saddle.", "On the potential's interstitial and saddle, r²SCAN+rVV10 found forces of 0.06 eV/Å (rms). Relaxing them in r²SCAN+rVV10 moved atoms by up to 0.17 Å. That took 1 step for the interstitial and 3 steps for the saddle.", "Of 40 candidate hops, the potential has a finished band for 31. The search dropped 5 of the 40 beforehand, for lying over about 5 eV halfway or for sliding to another resting place. With no correction for the cell's size, it has the limiting hop's top at 0.78 eV. The lowest hops that this calculation left to the potential are one from form B to form A, in which 2 atoms move together, by 2.82 and 2.81 Å, with its top at 0.42 eV; one from form A to form A, in which 2 atoms move together, by 2.83 and 2.83 Å, at 0.44 eV; one from form B to form D, of 2.47 Å, at 0.45 eV. Those with no finished band include one from form C to form C, in which 2 atoms move, by 2.72 and 2.71 Å, whose roughly relaxed middle lies at 0.80 eV.", "The easiest path, which crosses the crystal in the ab plane, takes 0.49 eV, by a calculation that rests partly on structures which only the potential relaxed.", "The potential's own barrier has no value, since the top of a hop that may decide the barrier changes from 0.75 to 0.95 eV between supercells of 54 and 324 atoms. Taken as they stand, its energies give 0.78 eV in this supercell.", "In the supercell the potential has 0.47 eV for the saddle that limits its own easiest path, and on the same structures, with no atom moved, a second potential, PET-OMat, has 0.50 eV."]}, "run_times": {"this_property": ["The learned potential PET-MAD, relaxations and nudged elastic bands for an interstitial's hops, then single points of the smaller cell in PET-OMat (55 atoms, at least 31 paths, minima and saddles relaxed again with 325 atoms): 2.1 h on 16 vCPUs (AMD EPYC).", "The learned potential PET-MAD, finite-difference Hessian to precondition DFT's steps, 9 runs (55 atoms): 20 to 48 s each on 4 vCPUs, summing to 5.1 min.", "r²SCAN+rVV10 single point, 24 runs (55 atoms, 24 k-points): 76 s to 4.3 min each on 16 vCPUs, summing to 63 min.", "Together these used 51 vCPU-hours."]}}